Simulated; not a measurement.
{"material": "amorphous Ti₇₁Ta₂₉ oxide", "family": "optical oxide films and glasses", "design": {"base": "Ti", "second": "Ta", "second_percent": 29, "third": null, "third_percent": 0, "fourth": null, "fourth_percent": 0}, "nominal_atomic_percent": {"O": 68.2, "Ta": 9.22, "Ti": 22.58}, "method": "One cell of this glass, which learned potentials quenched from the melt and DFT then relaxed. One cell's values scatter about the glass's. Springs kept the hot anions from pairing. So fast a quench leaves more disorder than a real glass has, and the composition may really crystallise or unmix. VASP then calculated the cells in r²SCAN+rVV10 at one k-point, without spin. A cell counts as relaxed if no force is over 0.15 eV/Å. A learned potential proposes how the ions follow a strain or a field, and directions in which it slides are pinned. That can leave one cell's modulus a fifth too high. The moduli are Voigt's averages, an upper bound. Neighbours are counted within 1.32 times the cation's usual distance to its three nearest anions, and their means are over the cations. The mean bond length averages each kind of bond's median. The formation energy is from the elements' crystals and molecules, whose runs had their own cutoff and k-meshes, with no correction. The electrons' responses are plain r²SCAN's. The spectrum is of independent electrons on a finer mesh, with the empty bands raised by HSE06's shift. Tauc's line is fitted where α is 30,000 to 200,000 per cm, and no gap is given where it ends well below the cells' lowest transitions. The index is at 633 nm, from ε∞ in a finite field, with that spectrum's dispersion.", "check_against_measurements": {"summary": "Against measurements on dense films and bulk glasses of oxides and oxynitrides, this method's mean error, and its root-mean-square error in a change, were: density 1% low and 5% (45 cases); Young's modulus 18% low and 21% (29 cases); index 1% high and 3% (34 cases); dielectric constant κ 3% low and 37% (76 cases); Tauc gap 13% low and 23% (31 cases, and 1 with no value). Over amorphous materials of all sorts, they were 1% high and 2% for 50 bond lengths, and 1% high and 13% for 53 coordination numbers. No formation energy or thermal conductivity was compared.", "properties": {"density": {"bar": "met", "least_change_taken_as_resolved": "12%"}, "Young's modulus": {"bar": "missed, with an error in a change of 21% (23% among films), against a bar of 11% and 64% for predicting no change", "least_change_taken_as_resolved": "26%"}, "refractive index": {"bar": "missed, with an error in a change of 4.1% among films, against a bar of 3.5% and 19% for predicting no change", "least_change_taken_as_resolved": "7%"}, "dielectric constant κ": {"bar": "missed, with an error in a change of 37% (45% among films), against a bar of 15% and 90% for predicting no change", "least_change_taken_as_resolved": "57%"}, "Tauc gap": {"bar": "missed, with an error in a change of 23%, against a bar of 9% and 39% for predicting no change", "least_change_taken_as_resolved": "26%"}, "mean bond length": {"bar": "missed, with an error in a change of 2.7% among films, against a bar of 2% and 22% for predicting no change", "least_change_taken_as_resolved": "4%"}, "mean coordination number": {"bar": "missed, with an error in a change of 13% (15% among films), against a bar of 10% and 69% for predicting no change", "least_change_taken_as_resolved": "17%"}}}, "atoms_in_the_cell": {"O": 69, "Ta": 10, "Ti": 22}, "density_g_per_cm3": 5.183, "youngs_modulus_gpa": 92.67, "mean_coordination": 5.344, "mean_bond_length_angstrom": 1.911, "formation_energy_ev_per_atom": -3.192, "bulk_modulus_gpa": 83.466, "shear_modulus_gpa": 35.237, "failures": [], "structure_from_the_learned_potential": {"cubic_cell_side_angstrom": 10.815, "positions_angstrom": {"O": [[2.812, 5.781, 4.512], [8.743, 5.744, 10.106], [0.512, 1.942, 4.325], [10.459, 5.649, 3.825], [9.879, 3.482, 2.279], [7.551, 2.828, 7.618], [6.234, 0.423, 3.22], [3.792, 9.298, 2.79], [0.842, 5.867, 1.195], [1.183, 3.246, 0.625], [2.723, 7.145, 9.831], [8.801, 0.291, 8.984], [10.404, 0.63, 1.702], [2.235, 0.789, 2.404], [6.074, 1.569, 9.332], [5.114, 7.212, 4.012], [1.372, 7.435, 3.347], [8.543, 2.342, 0.127], [0.287, 6.476, 8.482], [4.571, 2.886, 7.122], [8.848, 3.655, 5.082], [2.175, 4.031, 8.809], [0.285, 7.595, 5.771], [6.358, 9.925, 9.478], [6.128, 5.529, 0.679], [2.592, 2.994, 5.635], [4.818, 2.111, 1.865], [5.03, 7.997, 0.234], [1.679, 1.576, 8.056], [7.894, 5.398, 7.34], [6.902, 7.973, 7.346], [7.832, 8.02, 10.34], [2.343, 5.774, 6.881], [2.31, 3.686, 2.939], [3.421, 1.645, 10.147], [4.81, 3.894, 4.235], [4.462, 7.988, 7.324], [3.979, 1.311, 4.06], [7.013, 7.925, 1.903], [0.037, 4.795, 6.2], [7.617, 8.875, 4.524], [5.184, 5.511, 6.291], [6.318, 1.759, 5.361], [7.149, 10.769, 6.897], [5.085, 6.019, 8.976], [10.793, 10.424, 6.75], [10.158, 3.988, 8.492], [3.472, 4.541, 0.17], [9.25, 8.606, 8.127], [0.51, 10.095, 4.3], [7.601, 5.922, 4.171], [10.144, 8.658, 2.26], [1.701, 9.394, 1.08], [7.249, 3.407, 2.877], [9.949, 1.93, 6.877], [3.429, 6.424, 1.83], [8.753, 0.583, 4.568], [2.837, 8.506, 5.205], [7.645, 10.609, 0.807], [0.11, 1.803, 9.885], [4.483, 0.384, 7.599], [0.588, 10.166, 9.32], [8.909, 6.011, 1.944], [2.527, 0.048, 6.036], [3.323, 9.796, 9.597], [10.784, 7.943, 10.612], [5.255, 9.844, 5.33], [4.994, 10.586, 0.734], [1.95, 8.577, 7.683]], "Ta": [[1.729, 8.926, 10.106], [8.705, 4.513, 3.441], [5.709, 2.424, 3.432], [4.486, 6.22, 10.811], [9.638, 7.263, 9.374], [10.257, 2.289, 0.896], [7.021, 10.642, 4.825], [3.356, 7.605, 3.412], [9.013, 3.876, 7.003], [6.047, 1.764, 7.311]], "Ti": [[3.993, 0.34, 2.386], [3.971, 9.555, 6.426], [7.588, 9.409, 8.139], [10.69, 6.86, 2.321], [2.237, 4.732, 1.454], [7.62, 0.921, 10.25], [10.326, 0.874, 5.352], [6.475, 9.182, 0.487], [2.243, 2.161, 3.832], [6.213, 6.286, 7.508], [10.561, 0.678, 8.373], [4.557, 0.277, 9.83], [1.132, 9.194, 5.868], [0.846, 4.882, 7.898], [3.006, 1.593, 6.873], [3.003, 7.156, 7.958], [6.858, 7.466, 3.676], [0.964, 6.088, 5.097], [1.925, 2.574, 9.791], [7.693, 6.445, 0.627], [0.489, 9.998, 2.41], [3.802, 4.571, 5.552]]}}, "structure_relaxed_by_dft": {"cubic_cell_side_angstrom": 10.832, "positions_angstrom": {"O": [[2.828, 5.778, 4.527], [8.689, 5.762, 10.081], [0.527, 1.934, 4.338], [10.493, 5.645, 3.811], [9.901, 3.484, 2.279], [7.553, 2.844, 7.605], [6.258, 0.43, 3.214], [3.805, 9.302, 2.802], [0.863, 5.86, 1.186], [1.205, 3.239, 0.612], [2.757, 7.159, 9.801], [8.791, 0.308, 8.986], [10.421, 0.633, 1.707], [2.238, 0.777, 2.423], [6.08, 1.554, 9.324], [5.132, 7.221, 4.048], [1.386, 7.422, 3.337], [8.569, 2.368, 0.116], [0.264, 6.502, 8.48], [4.573, 2.921, 7.111], [8.888, 3.642, 5.073], [2.176, 4.014, 8.801], [0.292, 7.585, 5.754], [6.33, 9.903, 9.481], [6.13, 5.567, 0.79], [2.583, 2.997, 5.643], [4.801, 2.128, 1.884], [5.033, 8.034, 0.254], [1.65, 1.549, 8.057], [7.98, 5.393, 7.321], [6.882, 7.956, 7.372], [7.862, 8.054, 10.39], [2.341, 5.785, 6.885], [2.337, 3.69, 2.938], [3.429, 1.66, 10.133], [4.834, 3.889, 4.284], [4.411, 8.1, 7.4], [3.982, 1.301, 4.07], [7.032, 7.962, 1.925], [0.054, 4.784, 6.21], [7.628, 8.881, 4.565], [5.168, 5.557, 6.362], [6.304, 1.749, 5.358], [7.144, 10.787, 6.903], [5.275, 6.019, 9.064], [10.818, 10.443, 6.761], [10.203, 3.982, 8.51], [3.491, 4.58, 0.147], [9.233, 8.645, 8.145], [0.511, 10.105, 4.304], [7.644, 5.944, 4.174], [10.163, 8.665, 2.266], [1.693, 9.372, 1.092], [7.254, 3.436, 2.875], [9.957, 1.92, 6.892], [3.449, 6.441, 1.833], [8.77, 0.581, 4.587], [2.833, 8.518, 5.229], [7.639, 10.645, 0.786], [0.101, 1.797, 9.897], [4.474, 0.4, 7.594], [0.55, 10.17, 9.369], [8.944, 6.017, 1.924], [2.516, 0.069, 6.026], [3.276, 9.829, 9.623], [10.783, 7.923, 10.633], [5.258, 9.872, 5.312], [4.99, 10.628, 0.733], [1.86, 8.619, 7.699]], "Ta": [[1.701, 8.914, 10.125], [8.735, 4.521, 3.442], [5.733, 2.428, 3.432], [4.526, 6.242, 10.826], [9.619, 7.279, 9.376], [10.292, 2.295, 0.895], [7.026, 10.656, 4.836], [3.369, 7.593, 3.431], [9.076, 3.833, 6.996], [6.046, 1.776, 7.316]], "Ti": [[4.006, 0.323, 2.411], [3.974, 9.614, 6.422], [7.558, 9.426, 8.143], [10.723, 6.862, 2.31], [2.268, 4.735, 1.448], [7.636, 0.967, 10.259], [10.349, 0.87, 5.356], [6.499, 9.194, 0.494], [2.26, 2.154, 3.824], [6.315, 6.237, 7.543], [10.567, 0.653, 8.395], [4.549, 0.261, 9.847], [1.113, 9.199, 5.859], [0.848, 4.906, 7.909], [2.987, 1.607, 6.881], [2.943, 7.226, 7.924], [6.872, 7.482, 3.696], [0.98, 6.073, 5.09], [1.916, 2.561, 9.784], [7.702, 6.459, 0.646], [0.482, 10.008, 2.405], [3.833, 4.56, 5.603]]}}, "run_times": ["melt and quench on the learned potential PET-MAD-S 1.6 (with VASP's single points, to correct its pressure), 4 runs (97 to 104 atoms): 7,814 to 9,356 s each on 4 vCPUs (AMD EPYC).", "r²SCAN+rVV10 relaxation in VASP, 6 runs (97 to 104 atoms): 406 to 6,473 s each on 16 vCPUs (AMD EPYC, Intel Xeon).", "r²SCAN response to a field in VASP, 4 runs (97 to 104 atoms): 1,071 to 2,686 s each on 16 vCPUs (AMD EPYC, Intel Xeon).", "r²SCAN+rVV10 force constants in VASP, 4 runs (97 to 104 atoms): 723 to 1,175 s each on 16 vCPUs (AMD EPYC, Intel Xeon).", "r²SCAN+rVV10 elastic constants in VASP, 6 runs (97 to 104 atoms): 631 to 3,442 s each on 16 vCPUs (AMD EPYC, Intel Xeon).", "HSE06 levels in VASP, 4 runs (97 to 104 atoms): 203 to 495 s each on 16 vCPUs (AMD EPYC, Intel Xeon).", "r²SCAN optical spectrum in VASP, 4 runs (97 to 104 atoms): 633 to 1,307 s each on 16 vCPUs (AMD EPYC, Intel Xeon).", "melt and quench on the learned potential PET-MAD-S 1.6, 2 runs (97 to 104 atoms): 4,672 to 5,036 s each on 4 vCPUs (Intel Xeon)."]}